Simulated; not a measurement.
{"step": "Co(iPr-amd)2* → Co(CH3CH(CH3)NC(CH3)NC(CH3)CH3)(iPr-amd)* + H*", "abbreviations": {"iPr-amd": "N,N'-diisopropylacetamidinate, C8H17N2"}, "face": "CoSi(100)", "about": "Part of a network of reactions for the thermal atomic layer deposition of CoSi on itself. The slab was cut from the crystal at rev-vdW-DF2's lattice (a = 4.419 Å), and is 7.5 Å thick, with its lowest 50% of atoms held and Co and Si outermost. In rev-vdW-DF2 it had the lowest surface energy, by only 1 to 3%, of 29 endings of 6 low-index faces that aren't polar, each in its smallest cell, at chemical potentials midway between those of the film's equilibria with its two neighbouring solids. In rev-vdW-DF2's tests of this slab with Cl, CO and an adatom, a finer k-mesh than the energies' moved an energy of adsorption by up to 0.008 eV (0.5%), a wider cell (where the site was the same) by 0.005 eV (0.3%), and more held layers by 0.01 eV (0.7%), where the percentages are of those energies' mean size. The clean slab has no moment in rev-vdW-DF2, but r²SCAN+rVV10 has a magnetic state that is 20 meV an atom lower, which isn't used.", "method": "Plane-wave PAW DFT in our DFT code. rev-vdW-DF2 made the structures and vibrations, from starts that learned potentials proposed, and r²SCAN+rVV10, optB88-vdW and RPBE are single points on those structures. optB88-vdW is close kin to rev-vdW-DF2, so their agreement shows little, and RPBE has no dispersion, so it binds large fragments too weakly. A star marks what is adsorbed. Each fragment is alone in its cell on a clean face, where a film that grows is crowded and rough. Energies are electronic, with no zero-point energy unless they say so. The slab is Co64Si64, with its lowest 64 atoms held, in a cell of 1.56 nm² by 27.5 Å, with a dipole correction. Its k-mesh is 2×2 shifted for structures and 2×2 shifted for energies, which are extrapolated from a Gaussian smearing of 0.2 eV. Each energy had a search for lower electronic states. rev-vdW-DF2's also tested for a magnet, and the other methods have spin only where it found one. Wavenumbers are with the slab held still, so by the reduced mass the stretch of a bond to one of its atoms is too low, by up to about half where that atom is much the lighter. Reactants and products are each at their lowest found, and apart, from runs that aren't among those timed here. For a metal complex that any cycle doses, a whole silane, H2, O2, O3 and N2O, that is only among the forms in which it lands from the gas. Free molecules and solids were relaxed in rev-vdW-DF2 too, in cells and meshes of their own, and each method has one cutoff for them and the slab. Atoms count as bonded within 1.22 times the sum of their covalent radii plus 0.1 Å, and hollows of different stacking aren't told apart.", "search": "The learned potential PET-MAD began 18 scans and 40 guesses with the bonds half made, and refined the lowest, which it also tried at 24 other places. Another learned potential climbed from 32 copies of the lowest tops. DFT tried 3 of the lowest paths, and a lower one may exist. Moves between sites and conformers are taken to be faster than the step. One calculator jumped between all these structures, which is the likely cause of any warning on its trajectory's energy.", "known_errors": ["Against 15 barriers of small molecules on Ru, Rh, Ir and NiAl, derived from measurements (three are those of functionals that match molecular beams, one of them RPBE), the mean absolute error was 0.41 eV (46% of the mean size) in rev-vdW-DF2, 0.50 (55%) in r²SCAN+rVV10, 0.35 (39%) in optB88-vdW and 0.16 (18%) in RPBE. On average rev-vdW-DF2 put the 7 from the gas 0.56 eV (77%) too low, the 5 splittings on the surface 0.29 eV (31%) too low and the 3 recombinations 0.28 eV (22%) too high. In rev-vdW-DF2, 29 differences between them of over 0.2 eV (0.87 on average) were 58% off, and 86% had the right sign. So rev-vdW-DF2 missed our pass mark (0.2 eV and 25%, with differences under 50% off and 85% right in sign). RPBE met it. Trends between faces are barely tested. No measured case had a halogen, a precursor or a large ligand, or was on Mo or a silicide.", "In all 26 whole reactions that were checked against tabulated enthalpies (of metal halides, carbonyls and RuO₄), all four methods put the way from the gaseous precursor to the film too far uphill, by a mean 1.6 to 1.9 eV a molecule (47% to 57% of the mean size). Their spread doesn't show this error, and how it's shared among the steps is unknown.", "A random 162 steps were searched again on PET-MAD alone, about three times as hard and from another seed. In rev-vdW-DF2 its top was over 0.1 eV lower (about 14% of a typical barrier) in 24, and that much higher in 11. Only 10 of the lower ones were converged saddles that lead to the products, and those were at most 0.5 eV lower.", "As a test of the program alone, VASP made r²SCAN+rVV10 single points on the same structures for 1099 steps of smaller fragments without spin. Its barriers differed from our DFT code's by a mean 0.004 eV (0.6% of their mean size), and by at most 0.03."], "outcome": "The top is a saddle that was converged on DFT's forces, with a negative curvature along its mode. DFT relaxations from its two sides gave the structures before and after it. Those could stop at 0.05 eV/Å, so either may be a shelf and no true minimum.", "top_above_the_reactants_eV": {"rev-vdW-DF2": 0.78, "r²SCAN+rVV10": 0.84, "optB88-vdW": 0.83, "RPBE": 0.84, "range": "0.06 eV, 7% of their mean size (0.06 eV without RPBE)"}, "top_above_the_free_molecule_eV": {"rev-vdW-DF2": -3.57, "r²SCAN+rVV10": -3.15, "optB88-vdW": -3.6, "RPBE": 0.58, "range": "4.18 eV, 153% of their mean size (0.45 eV without RPBE)", "signs": "differ, but only by RPBE's"}, "reaction_energy_eV": {"rev-vdW-DF2": 0.41, "r²SCAN+rVV10": 0.44, "optB88-vdW": 0.47, "RPBE": 0.74, "range": "0.33 eV, 64% of their mean size (0.06 eV without RPBE)", "signs": "agree"}, "rates": {"about": "By transition-state theory, at kT/h over the highest in free energy of the top and the two sides, with no tunnelling, diffusion or count of equivalent paths. Where two fragments meet, a constant is per site, and is to be multiplied by both coverages. The adsorbate's atoms vibrate harmonically on a rigid slab, with imaginary modes and those under 50 cm⁻¹ raised to that, which understates the entropy of what is loosely bound.", "°C": [200, 300, 400], "forward": {"rev-vdW-DF2_zero_point_change_to_the_top_eV": -0.16, "rev-vdW-DF2_prefactor_over_the_top_at_300_°C_per_s": "4.1e+12", "log10_rate_constant_per_s": {"rev-vdW-DF2": [6.0, 7.2, 8.1], "r²SCAN+rVV10": [5.4, 6.7, 7.6], "optB88-vdW": [5.5, 6.8, 7.7], "RPBE": [5.4, 6.7, 7.6], "range": [0.6, 0.5, 0.5], "range_without_RPBE": [0.6, 0.5, 0.5]}}, "backward": {"rev-vdW-DF2_zero_point_change_to_the_top_eV": 0.01, "rev-vdW-DF2_prefactor_over_the_top_at_300_°C_per_s": "2.7e+13", "log10_rate_constant_per_s": {"rev-vdW-DF2": [9.4, 10.1, 10.7], "r²SCAN+rVV10": [9.0, 9.9, 10.5], "optB88-vdW": [9.5, 10.2, 10.8], "RPBE": [12.3, 12.5, 12.7], "range": [3.3, 2.6, 2.2], "range_without_RPBE": [0.5, 0.3, 0.3]}}, "from_the_gas": {"about": "Of an ideal gas that is trapped at every collision, and then either leaves or takes this step, on 15 sites a nm².", "collisions_per_site_and_s_at_10_Pa": [4400.0, 4000.0, 3700.0], "log10_chance_per_collision": {"rev-vdW-DF2": [0.0, 0.0, 0.0], "r²SCAN+rVV10": [0.0, 0.0, 0.0], "optB88-vdW": [0.0, 0.0, 0.0], "RPBE": [-15.5, -14.5, -13.8], "range": [15.5, 14.5, 13.8], "range_without_RPBE": [0.0, 0.0, 0.0]}}}, "in_rev-vdW-DF2": {"apart": {"Co(iPr-amd)2*": "Co to 3 Co and 2 Si; N to 1 Si (×2); N to 1 Co (×2)", "Co(CH3CH(CH3)NC(CH3)NC(CH3)CH3)(iPr-amd)*": "Co to 2 Co and 2 Si; C to 1 Co; N to 1 Co (×2); N to 1 Si", "H*": "H to 1 Co and 1 Si"}, "along_the_path": {"before": {"eV_against_the_top_on_the_structures_mesh": -0.55, "parting_C35–H36_Å": 1.14, "bonded": "Co to 3 Co and 2 Si; N to 1 Si (×2); N to 1 Co; H to 1 Co"}, "top": {"eV_against_the_top_on_the_structures_mesh": 0.0, "parting_C35–H36_Å": 1.57, "bonded": "Co to 3 Co and 2 Si; N to 1 Si (×2); N to 1 Co; C to 1 Co; H to 1 Co"}, "after": {"eV_against_the_top_on_the_structures_mesh": -0.16, "parting_C35–H36_Å": 2.06, "bonded": "Co to 3 Co and 2 Si; N to 1 Si (×2); N to 1 Co; C to 1 Co; H to 1 Co and 1 Si"}}, "at_the_top": {"bonds_to_the_slab_Å": {"Co1–Si(s)": [2.18, 2.34], "Co1–Co(s)": [2.52, 2.57, 2.74], "N7–Si(s)": [1.87], "N18–Co(s)": [1.97], "N34–Si(s)": [1.85], "C35–Co(s)": [2.19], "H36–Co(s)": [1.5]}, "own_bonds_Å": {"C2–C6": 1.51, "C6–N7": 1.33, "N7–C8": 1.49, "C8–C10": 1.53, "C8–C14": 1.53, "Co1–N18": 2.02, "C6–N18": 1.4, "N18–C19": 1.52, "C19–C21": 1.52, "C19–C25": 1.53, "C29–C33": 1.5, "C33–N34": 1.35, "N34–C35": 1.47, "C35–C37": 1.54, "C35–C41": 1.53, "Co1–N45": 1.97, "C33–N45": 1.33, "N45–C46": 1.49, "C46–C48": 1.54, "C46–C52": 1.53}, "bader_charge_e": -1.52, "bader_charges_e": {"Co1": 0.17, "C2": 0.01, "C6": 0.9, "N7": -1.36, "C8": 0.32, "C10": 0.01, "C14": 0.02, "N18": -1.01, "C19": 0.3, "C21": 0.01, "C25": 0.01, "C29": 0.02, "C33": 0.98, "N34": -1.36, "C35": 0.2, "C37": 0.02, "C41": 0.02, "N45": -1.1, "C46": 0.34, "C48": 0.02, "C52": 0.01}, "work_function_eV": {"clean": 4.79, "with_it": 3.27}, "d_band_centre_of_the_bonded_atoms_when_clean_eV": -1.12, "moment_of_the_cell_μB": 0.51, "largest_move_of_a_slab_atom_Å": 0.32, "wavenumbers_cm-1": "699i 50 64 67 73 81 91 93 99 113 125 129 136 154 161 166 185 188 197 200 206 218 219 230 234 237 244 250 252 257 264 270 283 285 301 308 312 344 348 356 382 386 406 413 425 432 433 480 485 493 514 544 564 591 603 673 712 772 780 804 808 858 865 878 891 894 902 914 924 928 928 936 971 985 988 996 1002 1004 1043 1071 1083 1098 1106 1110 1111 1120 1121 1144 1146 1155 1175 1251 1275 1296 1300 1318 1335 1337 1338 1339 1343 1343 1346 1352 1358 1361 1361 1363 1367 1383 1408 1409 1415 1418 1420 1421 1425 1428 1430 1432 1434 1440 1440 1441 1443 1449 1453 1455 1457 1480 1485 2019 2784 2878 2907 2914 2915 2925 2932 2942 2947 2949 2961 2963 2965 2967 2974 2981 2984 2986 3001 3004 3005 3007 3010 3013 3015 3017 3017 3026 3026 3032 3033 3085 3113", "structure_Å": "Co1 0.00 0.00 1.25; C2 -0.34 -2.04 4.01; H3 0.10 -1.04 4.12; H4 -1.08 -2.19 4.81; H5 0.46 -2.78 4.16; C6 -0.93 -2.18 2.63; N7 -0.91 -3.34 1.99; C8 -0.60 -4.65 2.63; H9 -0.91 -5.37 1.85; C10 0.88 -4.91 2.88; H11 1.28 -4.43 3.79; H12 1.50 -4.54 2.02; H13 1.06 -5.99 2.96; C14 -1.49 -4.97 3.83; H15 -1.39 -6.04 4.06; H16 -2.55 -4.78 3.58; H17 -1.23 -4.40 4.73; N18 -1.53 -1.07 2.04; C19 -2.43 -0.42 3.08; H20 -1.83 -0.32 3.99; C21 -2.95 0.97 2.75; H22 -2.27 1.54 2.11; H23 -3.92 0.95 2.23; H24 -3.11 1.53 3.69; C25 -3.60 -1.37 3.39; H26 -4.17 -1.57 2.48; H27 -3.25 -2.33 3.79; H28 -4.27 -0.91 4.13; C29 2.92 0.98 4.22; H30 3.73 1.67 3.94; H31 3.37 0.11 4.71; H32 2.27 1.48 4.94; C33 2.16 0.54 2.99; N34 2.75 -0.25 2.07; C35 4.00 -1.01 2.22; H36 4.51 -2.14 1.26; C37 3.72 -2.22 3.13; H38 2.93 -2.85 2.70; H39 4.62 -2.84 3.26; H40 3.39 -1.89 4.13; C41 5.24 -0.25 2.69; H42 5.29 0.76 2.25; H43 6.14 -0.79 2.37; H44 5.29 -0.16 3.79; N45 0.92 0.95 2.71; C46 0.30 2.14 3.35; H47 -0.59 2.32 2.74; C48 -0.21 1.96 4.79; H49 -0.72 1.00 4.92; H50 -0.93 2.76 5.01; H51 0.58 2.02 5.55; C52 1.15 3.41 3.22; H53 2.03 3.42 3.87; H54 1.48 3.54 2.17; H55 0.53 4.28 3.48; Co(s) 0.56 -1.73 -0.80; Si(s) -0.55 0.51 -0.80; Si(s) 2.14 -0.19 0.32; Co(s) -1.97 -1.10 0.12; Co(s) 1.06 1.97 -0.01; Si(s) -0.97 -3.27 0.12; Co(s) 4.32 -1.25 0.07"}}, "notes": ["Whatever has over nine atoms other than H is in a wider cell than the rest. Each energy is taken against its own cell's clean slab."], "doubts": ["Some of these results are doubtful; see the notes after them."], "notes_on_the_results": {"doubts": ["Co(iPr-amd)2* has a moment, but r²SCAN+rVV10 would make the whole slab a magnet. So that method ran without spin, and its energy includes rev-vdW-DF2's change with spin, of -0.08 eV.", "The top has a moment, but r²SCAN+rVV10 would make the whole slab a magnet. So that method ran without spin, and its energy includes rev-vdW-DF2's change with spin, of -0.00 eV.", "Each method takes the free molecule at its own lowest spin, with 1 unpaired electron in rev-vdW-DF2, but 3 in r²SCAN+rVV10 and 3 in RPBE. On the surface they all began from rev-vdW-DF2's spin, so one that favours another may bind it too weakly, by up to several tenths of an eV."]}, "run_times": ["a search for a fragment's poses with the learned potential PET-MAD (183 atoms): 3,096 s on 16 vCPUs (AMD EPYC).", "a search for a step's saddles with the learned potential PET-MAD (183 atoms): 3,241 s on 16 vCPUs (AMD EPYC).", "rev-vdW-DF2 search for a saddle and its ends in our DFT code, with the learned potential PET-MAD choosing the steps, 2 runs (183 atoms): 3,060 to 7,539 s each on 16 vCPUs (AMD EPYC, Intel Xeon).", "rev-vdW-DF2 relaxation of a slab in our DFT code (128 atoms): 64 s on 16 vCPUs (AMD EPYC).", "rev-vdW-DF2 single point on a slab in our DFT code, with a search for lower electronic states, 4 runs (128 to 183 atoms): 39 to 1,550 s each on 16 vCPUs (AMD EPYC).", "r²SCAN+rVV10 single point on a slab in our DFT code, with a search for lower electronic states, 2 runs (128 to 183 atoms): 226 to 842 s each on 16 vCPUs (AMD EPYC, Intel Xeon).", "optB88-vdW single point on a slab in our DFT code, with a search for lower electronic states, 2 runs (128 to 183 atoms): 64 to 1,063 s each on 16 vCPUs (AMD EPYC, Intel Xeon).", "RPBE single point on a slab in our DFT code, with a search for lower electronic states, 2 runs (128 to 183 atoms): 42 to 703 s each on 16 vCPUs (AMD EPYC).", "searches for saddles and their ends with a learned potential, and not DFT (183 atoms): 51 s on one shared H100.", "rev-vdW-DF2 force constants of an adsorbate by finite differences in our DFT code, 10 runs (183 atoms): 1,047 to 5,250 s each on 16 vCPUs (AMD EPYC, Intel Xeon)."]}